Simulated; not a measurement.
{"formula": "GdYCu2O2S2", "space_group": "P4mm", "property": "relaxed structure and formation energy", "method": {"name": "r²SCAN", "program": "dft", "known_error": "On compounds other than oxides and halides in our tests, it missed measured formation enthalpies by 0.06 eV per atom and volumes by 1.6% on average. Its competing phases and elements may have used any of our builds. Put on one zero, their energies agreed within 0.13 meV per atom in nine of ten, but about one magnetic run in fifty ended in another state."}, "notes": ["A learned potential took the relaxation's first steps, and DFT finished it. No distortion of lower symmetry was looked for, except any that an order of spins or orbitals brings, so the crystal may be unstable against one.", "The hull is built from a list of measured and predicted phases of these elements, in the same method. Most of those were relaxed by a learned potential and then loosely by DFT, which in a few left the potential's cell as it was.", "In our tests the cohesive energies of 22 transition metals missed by 0.4 eV per atom on average, and a compound carries its elements' errors in proportion.", "A label such as S1 counts that element's sites, in the structure's order.", "Our list of phases has no other structure of this formula, so none was compared.", "Its gap is called direct or indirect in the zone of the magnetic cell, which is twice as large as the crystal's primitive cell and folds its bands.", "The gap in r²SCAN is typically 20 to 30% too narrow, by our tests.", "r²SCAN can choose the wrong magnetic order, or give one to a crystal that really has none."], "structure": {"cell": {"a": 3.826, "c": 8.363}, "sites": [["Gd", "1a", 0, 0, 0], ["Y", "1b", 0.5, 0.5, 0.2774], ["Cu", "2c", 0.5, 0, 0.6394], ["O", "2c", 0.5, 0, 0.1428], ["S", "1a", 0, 0, 0.468], ["S", "1b", 0.5, 0.5, 0.8123]], "relaxed_in": "r²SCAN", "before_relaxation": {"source": "a calculated one from the Open Quantum Materials Database", "space_group": "P4mm", "cell": {"a": 3.833, "c": 8.342}, "sites": [["Gd", "1a", 0, 0, 0], ["Y", "1b", 0.5, 0.5, 0.278], ["Cu", "2c", 0.5, 0, 0.6397], ["O", "2c", 0.5, 0, 0.1411], ["S", "1a", 0, 0, 0.4672], ["S", "1b", 0.5, 0.5, 0.8126]]}}, "values": {"formation_energy_eV_per_atom": -2.224, "energy_above_hull_meV_per_atom": 27, "cohesive_energy_eV_per_atom": 5.66, "band_gap_eV": 1.97, "gap_is_direct": true, "least_direct_gap_eV": 1.97, "density_g_per_cm3": 6.37, "volume_Å3_per_atom": 15.3, "magnetic_order": "antiferromagnetic", "kind_of_order_is_decided_in_this_method": true, "net_moment_μB_per_formula_unit": 0.0, "dimensions_of_bonding": 3, "is_polar": true, "nearest_neighbours_Å": {"Y–O": 2.22, "Gd–O": 2.26, "Cu–S": 2.39}, "neighbours": {"Gd": "4 O at 2.26 Å and 4 S at 3.13 Å", "Y": "4 O at 2.22 Å and 4 S at 3.14 Å", "Cu": "4 S (2 at 2.39 and 2 at 2.40 Å) and 4 Cu at 2.71 Å [CuS₄ tetrahedron]", "O": "2 Y at 2.22 Å and 2 Gd at 2.26 Å", "S1": "4 Cu at 2.39 Å and 4 Y at 3.14 Å", "S2": "4 Cu at 2.40 Å and 4 Gd at 3.13 Å"}, "shortest_distances_of_other_pairs_Å": {"Gd–Y": 3.56, "Gd–Cu": 3.57, "Y–Cu": 3.58, "Gd–Gd": 3.83, "Y–Y": 3.83}, "lowest_mixture_of_other_formulas": [{"formula": "Cu3S2", "space_group": "P-42_1m", "share_of_atoms": 0.312, "formation_energy_eV_per_atom": -0.267, "structure_is_by_analogy": true}, {"formula": "Gd2O2S", "space_group": "P-3m1", "share_of_atoms": 0.312, "formation_energy_eV_per_atom": -3.422, "structure_is_from": "the Materials Project"}, {"formula": "Y2O2S", "space_group": "P-3m1", "share_of_atoms": 0.312, "formation_energy_eV_per_atom": -3.516, "structure_is_from": "the Materials Project"}, {"formula": "Cu", "share_of_atoms": 0.062}], "energy_above_that_mixture_meV_per_atom": 27}, "notes_on_the_results": {"notes": ["Through its 4 O and 4 S, Gd shares faces with 4 Gd, edges with 4 Y and 4 Cu, and corners with 4 Gd and 8 Cu. Through its 4 O and 4 S, Y shares faces with 4 Y, edges with 4 Gd and 4 Cu, and corners with 4 Y and 8 Cu. Through its 4 S, Cu shares edges with 2 Gd, 2 Y and 4 Cu, and corners with 4 Gd, 4 Y and 4 Cu (Cu–S–Cu 106°).", "The formation energy is relative to ferromagnetic hcp Gd, hcp Y (ferromagnetic in r²SCAN, unlike the real metal; the moments lower that metal by about 40 meV per Y atom), fcc Cu, O₂ molecules and orthorhombic S₈."]}, "run_times": {"relaxation_and_ground_state": ["The learned potential PET-OMat, first guess at the structure, which DFT may not use (8 atoms): 10 s on 4 vCPUs (AMD EPYC).", "r²SCAN single point, 12 runs (spin-polarised): from 12 s (8 atoms, 72 k-points, light settings) to 60 s (16 atoms, 54 k-points, light settings) on 4 vCPUs (Intel Xeon), summing to 5.3 min.", "r²SCAN relaxation (8 atoms, 72 k-points, spin-polarised, 5 steps): 29 s on 4 vCPUs (Intel Xeon).", "r²SCAN single point with band energies (16 atoms, 150 k-points, bands at 45 k-points, spin-polarised): 44 s on 16 vCPUs (Intel Xeon).", "r²SCAN single point with band energies (16 atoms, 150 k-points, bands at 3 k-points, spin-polarised): 54 s on 4 vCPUs (Intel Xeon).", "Together these used 39 vCPU-minutes."]}}